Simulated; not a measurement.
{"guest": "Sb", "face": "θ-CuAl₂(001)", "about": "Sb in place of Al, from the face inwards. That bears on whether it gathers at the face of a growing film of CuAl2, or is buried in it. The face was cut from the crystal with a = 6.04, c = 4.87 Å, with Al outermost.", "method": "Plane-wave PAW DFT in VASP 6.6.1, with its usual datasets at 450 eV. rev-vdW-DF2 made the structures, from the proposals of the learned potential PET-MAD. RPBE, BEEF-vdW and r²SCAN+rVV10 are single points on those, with all lengths scaled to each one's own lattice. The face is an ideal one, in a small cell with no other defect, and energies are electronic unless they say otherwise. The slab is Al48Cu20, 11.9 Å thick with its lowest 24 atoms held, in a cell of 0.73 nm² by 25.7 Å. Its k-mesh is 3×3 for structures and 4×4 shifted for energies, which are extrapolated from a Gaussian smearing of 0.2 eV, and have a dipole correction. The slab's runs have no spin, and each state was tested for a magnet from one start in rev-vdW-DF2. Against rev-vdW-DF2's, lengths are +1.1% in RPBE, +0.4% in BEEF-vdW, -1.1% in r²SCAN+rVV10. The guest is counted from SbH3 less 3/2 H2, in the gas, and the atom that it replaces from solid Al, which needn't be in equilibrium with this compound.", "search": "One Al atom was replaced in each of 3 of its planes. At each site, PET-MAD relaxed 32 starts up to 1.5 Å off the site, and DFT the lowest one or two that stayed within 2.4 Å of it and left the other atoms on theirs. Any structure in which whole planes of the film had slid was set aside, even if lower, since these values are for the unfaulted film. The guest may be lower between the atoms, on top of the face, or where a neighbour has filled the site, none of which is sought here, and nor is any barrier.", "known_errors": ["Our check against measurements, mostly quoted ones, had only lone atoms in pure metals, with no halogen and only two on a lattice site. It added the interstitials' zero-point energies. For the deepest H's energy against the enthalpy of solution in the bulk, in 14 cases (H), rev-vdW-DF2 was off by a mean 0.11 eV (24% of their mean size), and by 21% in the changes between them, which met our mark. The first figure is 42% in RPBE, 52% in BEEF-vdW and 23% in r²SCAN+rVV10. For the face's state against the deepest, beside the enthalpy of segregation, in 15 cases (C, S, Si and H), rev-vdW-DF2 was off by a mean 0.29 eV (23% of their mean size), and by 56% in the changes between them, which missed our mark. The first figure is 25% in RPBE, 25% in BEEF-vdW and 30% in r²SCAN+rVV10. Those on a lattice site were off by 0.70 eV (50%) and 0.75 eV (79%), against measurements that we had marked beforehand as weak.", "In random samples, the differences between a case's states and tops moved by a mean 0.01 eV (1% of their mean size) and at most 0.10 eV, in 174 cases, with two more k-points each way in rev-vdW-DF2. Lone atoms' formation energies then moved by a mean 0.01 eV (1% of their mean size) and at most 0.14 eV, in 171 cases. The Bader charges' grid wasn't tested.", "Our DFT code, a second code with its own datasets, differed on the energies between states and tops by a mean 0.02 eV (1% of their mean size) and at most 0.14 eV, in 122 cases, and in r²SCAN+rVV10 by a mean 0.02 eV (1% of their mean size) and at most 0.15 eV, in 122 cases. It didn't repeat the formation energies.", "On lattice sites, a larger slab moved those differences in rev-vdW-DF2 by a mean 0.11 eV (13% of their mean size) and at most 0.53 eV, in 18 cases, and the formation energies by a mean 0.09 eV (5% of their mean size) and at most 0.59 eV, in 20 cases.", "Between the atoms, a larger slab moved those differences in rev-vdW-DF2 by a mean 0.08 eV (4% of their mean size) and at most 0.37 eV, in 9 cases, and the formation energies by a mean 0.05 eV (4% of their mean size) and at most 0.20 eV, in 9 cases.", "With three times the starts, on the same potential, 1 of 119 states and 1 of 15 tops were new or over 0.05 eV lower."], "sites": [{"site_under_the_outermost_atoms_Å": 0.0, "the_guest_lies": "in the site", "formation_energy_eV": {"rev-vdW-DF2": -1.76, "RPBE": -1.36, "BEEF-vdW": -1.69, "r²SCAN+rVV10": -1.66, "range": "0.40 eV, 25% of their mean size", "signs": "agree"}, "energy_over_that_at_4.7_Å_eV": {"rev-vdW-DF2": -1.21, "RPBE": -1.28, "BEEF-vdW": -1.31, "r²SCAN+rVV10": -1.41, "range": "0.20 eV, 15% of their mean size", "signs": "agree"}, "in_rev-vdW-DF2": {"move_off_the_site_Å": 0.73, "height_over_the_clean_face's_outermost_atoms_Å": 0.66, "nearest_neighbours_Å": {"Cu": [2.71, 2.71], "Al": [2.84, 3.1, 3.14, 3.15]}, "bader_charge_e": -0.36, "largest_move_of_a_film_atom_Å": 0.24, "it_and_its_neighbours_Å": "Sb 0.00 0.00 0.66; Cu -0.56 -2.13 -0.91; Cu -0.56 2.13 -0.91; Al 2.73 0.00 -0.13; Al -1.27 0.00 -2.17; Al -2.78 -1.32 0.01; Al -2.78 1.32 0.01"}}, {"site_under_the_outermost_atoms_Å": 2.3, "the_guest_lies": "in the site", "formation_energy_eV": {"rev-vdW-DF2": -0.51, "RPBE": -0.01, "BEEF-vdW": -0.33, "r²SCAN+rVV10": -0.17, "range": "0.50 eV, 196% of their mean size", "signs": "too near zero to tell"}, "energy_over_that_at_4.7_Å_eV": {"rev-vdW-DF2": 0.04, "RPBE": 0.06, "BEEF-vdW": 0.05, "r²SCAN+rVV10": 0.08, "range": "0.04 eV, of values near zero", "signs": "agree"}, "in_rev-vdW-DF2": {"move_off_the_site_Å": 0.16, "height_over_the_clean_face's_outermost_atoms_Å": -2.16, "nearest_neighbours_Å": {"Cu": [2.67, 2.67, 2.72, 2.72], "Al": [2.77, 3.01, 3.08, 3.08, 3.1, 3.18, 3.19, 3.2, 3.21]}, "bader_charge_e": -0.53, "largest_move_of_a_film_atom_Å": 0.41, "it_and_its_neighbours_Å": "Sb 0.00 0.00 -2.16; Cu -0.91 2.19 -3.40; Cu -0.91 -2.19 -3.40; Cu -0.91 2.15 -0.76; Cu -0.91 -2.15 -0.76; Al 2.77 0.00 -2.27; Al -1.98 0.00 0.11; Al 1.30 -1.43 0.24; Al 1.30 1.43 0.24; Al -1.72 0.00 -4.73; Al 1.26 1.36 -4.74; Al 1.26 -1.36 -4.74; Al 1.27 -2.94 -2.24; Al 1.27 2.94 -2.25"}}, {"site_under_the_outermost_atoms_Å": 4.7, "the_guest_lies": "in the site", "formation_energy_eV": {"rev-vdW-DF2": -0.55, "RPBE": -0.07, "BEEF-vdW": -0.38, "r²SCAN+rVV10": -0.25, "range": "0.48 eV, 154% of their mean size", "signs": "agree"}, "in_rev-vdW-DF2": {"move_off_the_site_Å": 0.13, "height_over_the_clean_face's_outermost_atoms_Å": -4.64, "nearest_neighbours_Å": {"Cu": [2.67, 2.67, 2.7, 2.7], "Al": [2.76, 3.04, 3.04, 3.12, 3.12, 3.12, 3.12, 3.2, 3.2]}, "bader_charge_e": -0.51, "largest_move_of_a_film_atom_Å": 0.18, "it_and_its_neighbours_Å": "Sb 0.00 0.00 -4.64; Cu 0.93 2.18 -5.87; Cu 0.93 -2.18 -5.87; Cu 0.95 2.18 -3.38; Cu 0.95 -2.18 -3.38; Al -2.76 0.00 -4.64; Al 1.74 0.00 -7.13; Al 1.76 0.00 -2.16; Al -1.25 -1.39 -7.14; Al -1.25 1.39 -7.14; Al -1.22 -1.39 -2.13; Al -1.22 1.39 -2.13; Al -1.23 2.95 -4.64; Al -1.23 -2.95 -4.64"}}], "run_times": ["rev-vdW-DF2 single points on a crystal at several volumes in VASP, 2 runs (1 to 6 atoms): 364 to 532 s each on 16 vCPUs (AMD EPYC).", "RPBE single points on a crystal at several volumes in VASP, 2 runs (1 to 6 atoms): 19 to 125 s each on 16 vCPUs (AMD EPYC).", "BEEF-vdW single points on a crystal at several volumes in VASP, 2 runs (1 to 6 atoms): 347 to 625 s each on 16 vCPUs (AMD EPYC).", "r²SCAN+rVV10 single points on a crystal at several volumes in VASP, 2 runs (1 to 6 atoms): 100 to 693 s each on 16 vCPUs (AMD EPYC).", "a search with the learned potential PET-MAD, 4 runs (68 atoms): 47 to 70 s each on 16 vCPUs (AMD EPYC, Intel Xeon).", "rev-vdW-DF2 relaxation of a slab in VASP, with the learned potential PET-MAD choosing the steps, 8 runs (68 atoms): 543 to 1,264 s each on 16 vCPUs (AMD EPYC, Intel Xeon).", "rev-vdW-DF2 single point on a slab in VASP, with Bader's charges by critic2, 4 runs (68 atoms): 335 to 598 s each on 16 vCPUs (AMD EPYC).", "RPBE, BEEF-vdW and r²SCAN+rVV10 single points on a slab in VASP, 4 runs (68 atoms): 1,629 to 4,228 s each on 16 vCPUs (AMD EPYC).", "rev-vdW-DF2 test for spin in VASP, 4 runs (68 atoms): 1,020 to 8,244 s each on 16 vCPUs (AMD EPYC).", "rev-vdW-DF2 relaxation of a molecule, and its single points in four functionals, in VASP, 2 runs (2 to 4 atoms): 132 to 213 s each on 16 vCPUs (AMD EPYC)."]}